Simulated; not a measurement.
{"formula": "NiSeO4·H2O", "space_group": "C2/c", "property": "refractive index and optical absorption", "method": {"name": "r²SCAN+U by independent particles, moved to HSE06's gap, without excitons, local fields, phonons or spin–orbit coupling", "program": "dft", "known_error": "We have no test on magnets, and in our tests on 54 other crystals with direct gaps over 1.2 eV, it missed the refractive index measured below the gap by 3% on average."}, "notes": ["In a magnet one shift for all transitions is crude, and those within an ion's own shell, which colour many such crystals, are missing.", "The onsets share the error of HSE06's gap. In our tests on 44 magnetic insulators of 3d metals, HSE06 missed the measured gap, mostly an edge of absorption, by 0.7 eV on average, and was usually too wide.", "The remaining notes are on the crystal's structure and ground state.", "In our tests on oxides of divalent Mn or Ni, the gap in r²SCAN with a U was mostly too narrow, by up to 1.8 eV.", "r²SCAN+U can choose the wrong magnetic order, or give one to a crystal that really has none."], "caution": "The crystal's structure or ground state is in some doubt; see the notes after the results.", "structure": {"cell": {"a": 6.925, "b": 8.039, "c": 7.558, "beta": 117.49}, "sites": [["Ni", "4a", 0, 0, 0], ["H", "8f", 0.1295, 0.1973, 0.2995], ["Se", "4e", 0, 0.6656, 0.25], ["O", "4e", 0, 0.1237, 0.25], ["O", "8f", 0.1229, 0.2165, 0.6523], ["O", "8f", 0.1851, 0.4489, 0.9256]], "relaxed_in": "r²SCAN+U (U = 2.4 eV on Ni)", "starting_structure": "a calculated one from the Materials Project"}, "values": {"refractive_index_at_long_wavelengths": 1.75, "electronic_permittivity": 3.06, "refractive_index_at_589_nm": 1.77, "refractive_index_at_589_nm_by_polarisation": {"at 3° from c": 1.74, "along b": 1.77, "nearly perpendicular to the bc plane": 1.81}, "birefringence_at_long_wavelengths": 0.073, "birefringence_at_589_nm": 0.076, "abbe_number": 47, "onset_of_direct_absorption_at_1_per_μm_eV": 5.51, "onset_above_band_gap_eV": 0.43, "onset_of_direct_absorption_at_10_per_μm_eV": 6.23, "direct_absorption_at_589_nm_per_μm": 0, "efficiency_of_an_ideal_solar_cell_0.5_μm_thick_by_direct_absorption_percent": 0.0}, "ground_state": {"method": "r²SCAN+U", "program": "dft", "energy_above_hull_meV_per_atom": 0, "magnetic_order": "antiferromagnetic"}, "notes_on_the_results": {"notes": ["Every transition is moved up by 1.21 eV, which makes the least direct gap 5.09 eV, as in HSE06. That is also its band gap, to within 0.02 eV.", "The transition across r²SCAN+U's least direct gap is forbidden or nearly so: its Kane energy 2|p|²/m is under 0.01 eV. The first transition at that point whose mean Kane energy is 1 eV or more lies 1.28 eV higher.", "Direct absorption that is under 1 per μm, but can still matter in a thick piece, begins at the least direct gap of 5.09 eV.", "Some polarisation reaches 1 per μm at 5.49 eV, and at 5.80 eV all of them do, a spread of 0.31 eV. The first polarisation lies at 11° from a and the last at 8° from c, 59° apart.", "Up to 12 eV, the mean ε₂, smoothed, has peaks of 2.6 at 6.7 eV, 2.6 at 9.6 eV and 3.2 at 10.5 eV.", "The remaining notes are on the crystal's structure and ground state.", "Learned potentials relaxed some other structures of this formula and put them higher, and DFT didn't calculate them, so one may still be lower."]}, "run_times": {"this_property": ["HSE06 single point with band energies (36 atoms, 20 k-points, bands at 7 k-points, spin-polarised): 1.7 min on 16 vCPUs (AMD EPYC).", "r²SCAN+U single point with independent-particle optics (36 atoms, 120 k-points, 110 empty bands, spin-polarised): 30 min on 16 vCPUs (AMD EPYC).", "r²SCAN+U single point with independent-particle optics (36 atoms, 120 k-points, 1 k-point for the optics, 76 empty bands, spin-polarised): 4.0 min on 4 vCPUs (Intel Xeon 6975P-C).", "Together these used 8.8 vCPU-hours."]}}